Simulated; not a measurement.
{"formula": "CsSrNp2O7", "space_group": "C2/m", "property": "relaxed structure and formation energy", "method": {"name": "r²SCAN+U (U = 1 eV on Np)", "program": "our DFT code", "known_error": "On 18 oxides and halides of Np and Pu in our tests, each left out of the fit of its elements' energies, it missed measured formation enthalpies by 0.04 eV per atom on average, but, partly against estimated enthalpies, it put some halides 0.05 to 0.27 too low."}, "notes": ["A learned potential took the relaxation's first steps, and DFT finished it. No distortion of lower symmetry was looked for, except any that an order of spins or orbitals brings, so the crystal may be unstable against one.", "The values with spin–orbit coupling rest on a further run, with no atom moved and the spins started along c. All the others leave it out.", "The hull is built from a list of measured and predicted phases of these elements, in the same method. Most of those were relaxed by a learned potential and then loosely by DFT, which in a few left the potential's cell as it was.", "The energies of the metals with a U, and of O₂, F₂ and Cl₂, each have a shift that is fitted to measured formation enthalpies.", "A label such as Cs1 counts that element's sites, in the structure's order.", "The formation energy is relative to bcc Cs, fcc Sr (ferromagnetic in r²SCAN, unlike the real metal; the moments lower that metal by about 8 meV per Sr atom), Np's fitted energy and O₂'s fitted energy.", "Our list of phases has no other structure of this formula, so none was compared.", "The moments on neptunium are the spins alone, without the orbital moment, which opposes the spin and is usually as large or larger. The real moments on neptunium, and their order, may be quite different, or they may vanish.", "Neptunium has no stable isotope, so this crystal is radioactive.", "The formation energy isn't corrected for spin–orbit coupling.", "In our tests on NpO₂ and PuO₂, the gap in r²SCAN+U was 0.9 to 1.4 eV too narrow (against the measured gaps in McCleskey et al., J. Appl. Phys. 113, 013515, 2013).", "With spin–orbit coupling a gap in r²SCAN+U is usually too narrow, so it needn't be nearer the real one than the gap without.", "r²SCAN+U can choose the wrong magnetic order, or give one to a crystal that really has none.", "With a U, an order of the f orbitals can distort a crystal far more than it really does."], "caution": "Some of these results are doubtful; see the notes after them.", "values": {"formation_energy_eV_per_atom": -3.018, "energy_above_hull_meV_per_atom": 79, "band_gap_eV": 1.61, "gap_is_direct": false, "least_direct_gap_eV": 1.76, "density_g_per_cm3": 6.74, "volume_Å3_per_atom": 18.07, "magnetic_order": "antiferromagnetic", "kind_of_order_is_decided_in_this_method": true, "net_moment_μB_per_formula_unit": 0.0, "band_gap_with_spin_orbit_eV": 1.38, "dimensions_of_bonding": 3, "is_polar": false, "nearest_neighbours_Å": {"Np–O": 1.86, "Sr–O": 2.64, "Cs–O": 3.11}, "neighbours": {"Cs1 and Cs2": "8 O at 3.11 to 3.66 Å [4 more O at 3.99 to 4.00 Å]", "Sr": "11 O at 2.64 to 3.04 Å [1 more O at 3.41 Å]", "Np1": "6 O (1 at 1.86 and 5 at 2.09 to 2.26 Å) [NpO₆ octahedron, uneven bonds, angles 81 to 101°]", "Np2": "6 O at 1.88 to 2.20 Å [NpO₆ octahedron, uneven bonds, angles 82 to 97°]", "O1 and O3": "1 Np at 1.86 to 1.88 Å and 4 Cs at 3.11 to 3.66 Å", "O2": "2 Np at 2.09 and 2.20 Å (159° apart) and 3 Sr (1 at 2.64 and 2 at 3.04 Å)", "O4": "2 Np at 2.07 and 2.22 Å (178° apart) and 2 Sr at 2.94 and 3.00 Å", "O5": "2 Np at 2.12 and 2.26 Å (151° apart) and 2 Sr at 2.65 Å"}, "shortest_distances_of_other_pairs_Å": {"Sr–Np": 3.65}, "lowest_mixture_of_other_formulas": [{"formula": "SrNpO4", "space_group": "Pbcm", "share_of_atoms": 0.545, "formation_energy_eV_per_atom": -3.217, "structure_is_by_analogy": true}, {"formula": "Cs2NpO4", "space_group": "I4/mmm", "share_of_atoms": 0.318, "formation_energy_eV_per_atom": -2.649, "structure_is_from": "the Materials Project"}, {"formula": "NpO2", "space_group": "Fm-3m", "share_of_atoms": 0.136, "formation_energy_eV_per_atom": -3.662, "structure_is_from": "the Materials Project"}], "energy_above_that_mixture_meV_per_atom": 79}, "structure": {"cell": {"a": 22.588, "b": 6.027, "c": 6.046, "beta": 105.03}, "sites": [["Cs", "2a", 0, 0, 0], ["Cs", "2d", 0, 0.5, 0.5], ["Sr", "4i", 0.2492, 0, 0.2521], ["Np", "4i", 0.1519, 0, 0.6534], ["Np", "4i", 0.3453, 0, 0.8499], ["O", "4i", 0.067, 0, 0.6036], ["O", "4i", 0.2464, 0, 0.6859], ["O", "4i", 0.4304, 0, 0.9842], ["O", "8j", 0.1549, 0.2574, 0.3933], ["O", "8j", 0.1785, 0.2568, 0.9347]], "relaxed_in": "r²SCAN+U (U = 1 eV on Np)", "before_relaxation": {"source": "a calculated one from the Alexandria database", "space_group": "P4/mmm", "cell": {"a": 4.284, "c": 11.171}, "sites": [["Cs", "1a", 0, 0, 0], ["Sr", "1b", 0, 0, 0.5], ["Np", "2h", 0.5, 0.5, 0.3093], ["O", "1d", 0.5, 0.5, 0.5], ["O", "2h", 0.5, 0.5, 0.1394], ["O", "4i", 0, 0.5, 0.3368]]}}, "repeats": [{"of": "relaxation and ground state", "report": ["VASP relaxed CsSrNp₂O₇ again in r²SCAN+U, from our DFT code's structure and magnetic order, with VASP's own PAW files. Our DFT code's values are in brackets.", "It has space group C2/m, with a = 22.645 Å (22.588 Å), b = 6.029 Å (6.027 Å), c = 6.048 Å (6.046 Å), β = 105.04° (105.03°), and no atom shifted by more than 0.014 Å within the cell.", "Formation energy: −3.016 eV per atom (−3.018).", "Volume: 18.12 Å³ per atom (18.07).", "Gap: 1.61 eV (1.61).", "Largest site moment: 1.61 μB (1.62).", "VASP's U acts within its atomic spheres, on other orbitals than our DFT code's, so the codes differ more than they would without a U. VASP's fitted energies for Np and O were matched to our DFT code's results, so the formation energies agree partly by construction.", "The repeat ended in the magnetic order that it was started in.", "VASP can't search for the lowest filling of the f orbitals, so it was started from the one that our DFT code found, and kept that. Started from free atoms instead, it finds the same filling."], "run_times": {"this_calculation": ["The learned potential PET-OMat, finite-difference Hessian to precondition DFT's relaxation (22 atoms): 11 s on 4 vCPUs (AMD EPYC)."]}}], "notes_on_the_results": {"notes": ["The crystal's relaxation began in space group P4/mmm with 11 atoms in the primitive cell, and didn't keep that symmetry.", "Through its 11 O, Sr shares faces with 2 Sr and 6 Np, edges with 2 Sr and 2 Np, and corners with 2 Sr. Through its 6 O, each Np shares faces with 3 Sr, an edge with 1 Sr, and corners with 5 Np (Np–O–Np 151 to 178°). That count leaves out Cs.", "Occupations of the f shells' natural orbitals, out of 1 for each spin, with U = 1 eV on Np: Np2, majority 1.00, 0.43, 0.34, 0.33, 0.15 × 2, 0.13 and minority 0.29, 0.23 × 2, 0.14 × 2, 0.11, 0.00; Np1, majority 0.99, 0.98, 0.46, 0.19, 0.18, 0.09, 0.07 and minority 0.29, 0.15 × 2, 0.08 × 2, 0.04, 0.00. These 5f orbitals are found without spin–orbit coupling, which would mix them, so the real states are combinations of them.", "The electrons with a U may settle in several states, and this is the lowest that a search found in this cell. The orbitals with a U have less symmetry than the starting structure, and the atoms were free to follow.", "The band gap is indirect, from the zone-boundary point k = (0.5, 0.5, −0.5) to the zone-boundary point k = (1, 0, 0). The least direct gap lies at the zone-boundary point k = (0, 0, 0.5). Here k is in the reciprocal axes of the conventional cell."]}, "run_times": {"relaxation_and_ground_state": ["The learned potential PET-OMat, first guess at the structure, which DFT may not use (11 atoms): 7 s on 4 vCPUs (AMD EPYC).", "Our DFT code, r²SCAN+U single point, 11 runs: from 28 s (11 atoms, 50 k-points, spin-polarised) to 1.9 min (22 atoms, 15 k-points, spin-polarised, light settings) on 4 vCPUs (Intel Xeon), summing to 13 min.", "Our DFT code, r²SCAN+U single point, 15 runs (spin-polarised): from 21 s (11 atoms, 50 k-points) to 2.0 min (22 atoms, 48 k-points, light settings) on 16 vCPUs, summing to 15 min.", "Our DFT code, r²SCAN+U search for the lowest filling of the orbitals, 3 runs (spin-polarised, light settings): from 74 s to 4.4 min (both of those: 11 atoms, 16 k-points) on 4 vCPUs (Intel Xeon), summing to 7.1 min.", "Our DFT code, r²SCAN+U relaxation, 10 runs (spin-polarised): from 62 s (11 atoms, 196 k-points, 7 steps) to 21 min (22 atoms, 48 k-points, 26 steps) on 16 vCPUs, summing to 56 min.", "Our DFT code, r²SCAN+U single point with band energies, 3 runs (22 atoms, spin-polarised): from 56 s (20 k-points, bands at 11 k-points) to 5.7 min (96 k-points, bands at 58 k-points) on 16 vCPUs, summing to 8.0 min.", "Our DFT code, r²SCAN+U+SOC single point with band energies, 2 runs (22 atoms, 20 k-points): 6.1 min (bands at 11 k-points) and 42 min (with a search for the band edges over many further k-points) on 16 vCPUs (Intel Xeon).", "Together these used 35 vCPU-hours."]}}